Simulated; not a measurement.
{"material": "amorphous SiO₂/largely crystalline HfO₂ with an oxide layer of 75% Ga and 25% La", "family": "dipole layers between amorphous silica and largely crystalline hafnia", "design": {"dopant": "Ga", "codopant": "La", "share": 25}, "added_cations_1e14_per_cm2": {"Ga": 5.44, "La": 1.81}, "method": "Learned potentials made this structure. NEP89 quenched the two films, and PET-MAD relaxed them, and then, with every mass set to 25 u, melted the middle of the stack at 5000 K, held it at 3200 K for 4.5 ps, cooled it to 1400 K in 9 ps and then to 100 K, and relaxed it. r²SCAN at 500 eV (PAW, Γ point, dipole correction) then relaxed it for up to 12 steps, towards 0.12 eV/Å. Atoms tagged 0 stayed where the potentials put them, and those tagged 2 moved as one body. The undoped stacks' and crystalline oxides' values were calculated beforehand in the DFT code, with the same PAW files. A threshold shift is the vacuum step of a blank, which is the same stack with a layer of HfO₂, less this stack's.", "check_against_measurements": "This method missed its check: for six elements, differences between mean shifts were 0.32 V off, where 0.25 was allowed and predicting no change gives 0.44. That supports a large change's direction, and not its size. The other quantities are unchecked. No measured shift was compared for Ga.", "limits": "There is no silicon channel, gate metal or fixed charge, and the layer was put at the interface by hand. The potentials have no explicit long-range electrostatics. PET-MAD's energies favour large dipoles more than r²SCAN's do, so it probably exaggerates differences between layers. The slab's free faces can set its gap. The melt's height is fixed by an assumed volume for each oxide, which the added thickness mostly repeats.", "note": "This is one small glass. Its step scatters from glass to glass by 0.6 to 1.2 V, depending on the layer, so only the mean of many is a prediction. A state's shares are as the DFT code divides it among the atoms, and another division would give other shares.", "zero_of_the_shifts": "The blank only adds HfO₂ to HfO₂, which should shift nothing, yet its vacuum step lies 0.26 ± 0.05 V from that of the stack with no layer, for an unknown cause. So the zero of these shifts is unsure by about that much, and those from the blank were mostly more negative than the measured ones. This layer's mean shift is negative from the blank and positive from the stack with no layer, so the calculation doesn't show which way it moves a threshold.", "threshold_shift_of_all_cells_V": {"mean": -0.151, "standard_error": 0.07, "cells": 128, "mean_from_the_stack_with_no_layer": 0.114}, "r2SCAN": {"vacuum_step_hafnia_less_silica_eV": -2.509, "slab_gap_eV": 3.491, "highest_filled_state_shares": {"O": 0.96, "Si": 0.03, "Hf": 0.0, "Ga": 0.0, "La": 0.01}, "lowest_empty_state_shares": {"O": 0.41, "Si": 0.0, "Hf": 0.57, "Ga": 0.01, "La": 0.0}, "threshold_shift_V": 1.095, "largest_force_left_eV_per_angstrom": 0.111, "dopants": {"Ga": {"effective_coordination_number": 3.97, "oxygen_bond_angstrom": 1.853, "share_of_its_oxygens_on_Si": 0.45, "share_of_its_oxygens_on_Hf": 0.59}, "La": {"effective_coordination_number": 5.47, "oxygen_bond_angstrom": 2.413, "share_of_its_oxygens_on_Si": 0.33, "share_of_its_oxygens_on_Hf": 0.75}}, "Si_O_Si_bridges": 42, "oxygens_on_one_Si": 12, "O_O_bonds": 0}, "structure_from_the_learned_potentials": {"cell_angstrom": [10.5, 10.5, 29.0], "elements": "O O O O O Si Si O Si Si Si O Si Si O O O Si O Si Si O O Si Si Si O O O O O Si O O O O O O O O Si O O O Si O O O O O O O O Si O O O Si Si O Si Si Si O Si O Si O O O O O Hf O O O Hf O Hf O O O O O O O Hf O O O Hf Hf O O O O Hf O O O O O O Hf Hf O Hf O Hf O O Hf O O Hf Hf O O Hf O Hf O Hf O Hf O Hf O O Hf O Hf O O Hf O O O O O O O Hf Hf Ga Ga Ga O O O O La O O Ga O O O Ga O La Ga O O", "tags": "10101100000011110010110100110001001100111010000101011100101101001011011021122222121211221221222121211111111222211122211221121112221212122121121111111111111111111111", "positions_angstrom": [[0.968, 8.643, 11.676], [6.463, 9.793, 5.387], [8.436, 7.209, 11.386], [7.145, 3.904, 5.768], [7.891, 4.659, 12.207], [10.31, 0.779, 9.265], [5.062, 9.721, 6.226], [4.737, 3.018, 6.311], [2.286, 0.317, 6.305], [1.471, 7.931, 7.574], [6.609, 5.971, 8.661], [3.157, 4.156, 8.041], [2.204, 4.863, 11.662], [8.01, 3.994, 15.092], [1.195, 8.152, 9.15], [6.793, 3.529, 13.971], [5.326, 6.929, 8.286], [5.747, 4.28, 6.503], [3.487, 4.794, 12.624], [3.699, 2.698, 7.501], [0.732, 9.274, 10.22], [6.224, 2.86, 11.104], [3.79, 0.089, 5.669], [7.291, 3.157, 12.359], [8.681, 3.822, 6.336], [6.807, 9.943, 8.655], [9.679, 9.892, 9.937], [5.93, 7.845, 12.096], [4.597, 8.189, 6.116], [6.177, 4.528, 8.054], [0.676, 4.201, 8.68], [5.562, 1.744, 10.01], [8.748, 3.639, 7.956], [8.982, 10.395, 5.448], [7.435, 5.346, 15.827], [6.75, 5.778, 10.216], [1.889, 9.407, 7.017], [8.011, 6.479, 7.94], [9.862, 2.223, 9.858], [6.85, 0.93, 9.375], [2.145, 4.394, 9.322], [4.516, 2.015, 8.72], [8.353, 1.971, 12.5], [9.978, 0.842, 7.664], [9.97, 1.032, 6.049], [5.452, 10.163, 7.765], [8.366, 7.775, 5.625], [2.172, 3.463, 10.702], [2.732, 6.909, 7.322], [5.116, 9.94, 13.423], [0.962, 0.732, 5.441], [1.788, 5.81, 15.081], [4.741, 0.799, 11.068], [5.312, 8.278, 13.521], [9.45, 2.54, 5.689], [2.49, 1.681, 7.179], [6.349, 7.889, 14.704], [7.912, 9.303, 5.966], [7.312, 8.421, 11.389], [6.841, 8.893, 9.904], [9.066, 6.73, 6.68], [8.161, 5.668, 11.001], [4.341, 6.862, 6.976], [4.889, 5.607, 6.072], [4.178, 0.579, 12.558], [9.337, 5.275, 5.998], [9.752, 3.709, 9.204], [7.93, 9.547, 12.316], [0.046, 7.358, 7.01], [2.378, 5.75, 10.229], [9.286, 4.916, 10.152], [7.828, 9.237, 7.6], [9.553, 9.396, 22.073], [1.491, 6.001, 19.679], [0.352, 4.21, 18.298], [0.166, 0.646, 21.793], [6.885, 7.645, 23.164], [5.733, 2.395, 23.603], [4.294, 2.394, 22.083], [2.925, 9.387, 23.545], [9.287, 9.501, 19.803], [0.481, 5.896, 23.609], [6.422, 0.015, 16.895], [5.734, 5.899, 23.603], [4.268, 0.672, 18.118], [3.405, 4.201, 18.103], [6.886, 4.146, 23.169], [2.924, 5.89, 23.557], [6.239, 7.393, 18.098], [0.167, 4.144, 21.796], [9.55, 2.396, 22.075], [4.836, 5.919, 18.036], [2.888, 0.644, 21.598], [5.414, 4.144, 21.787], [2.925, 2.386, 23.562], [4.323, 5.992, 16.068], [9.552, 5.896, 22.072], [3.834, 2.462, 19.974], [0.482, 2.393, 23.613], [3.538, 7.71, 17.818], [9.364, 2.057, 19.957], [4.325, 1.759, 13.666], [0.937, 7.4, 17.187], [5.094, 0.592, 15.332], [2.555, 7.724, 19.573], [9.496, 4.256, 14.557], [0.038, 0.412, 18.824], [5.415, 7.642, 21.777], [4.296, 5.892, 22.082], [2.891, 7.632, 21.597], [8.172, 2.399, 23.541], [8.058, 7.968, 18.895], [6.691, 9.468, 19.377], [4.103, 6.183, 19.917], [1.634, 7.641, 23.182], [1.632, 4.141, 23.189], [8.141, 4.146, 21.584], [4.074, 9.271, 19.902], [4.928, 2.73, 18.174], [8.141, 0.65, 21.584], [6.882, 0.646, 23.166], [9.108, 6.239, 19.18], [2.982, 0.563, 19.584], [8.172, 9.396, 23.533], [2.055, 3.92, 19.487], [1.465, 1.868, 19.148], [5.129, 9.259, 17.89], [2.889, 4.133, 21.605], [0.482, 9.393, 23.61], [4.298, 9.392, 22.075], [9.191, 10.373, 14.986], [1.634, 0.642, 23.184], [8.584, 8.123, 16.962], [0.169, 7.646, 21.788], [7.653, 0.668, 19.612], [5.734, 9.396, 23.596], [8.173, 5.899, 23.536], [1.537, 9.581, 19.524], [8.143, 7.643, 21.581], [6.565, 2.202, 19.241], [8.743, 0.849, 17.893], [5.412, 0.646, 21.781], [10.317, 8.845, 15.847], [2.811, 7.342, 15.759], [8.211, 0.397, 13.4], [0.256, 6.061, 18.239], [0.189, 5.597, 14.139], [4.771, 2.414, 16.206], [6.918, 0.908, 14.624], [0.859, 5.27, 12.463], [8.068, 2.834, 16.272], [4.352, 4.157, 14.482], [1.325, 0.267, 9.707], [9.58, 7.141, 14.7], [2.162, 8.837, 13.01], [1.475, 8.649, 14.723], [0.509, 10.223, 17.094], [6.096, 4.414, 18.162], [7.843, 7.078, 15.392], [4.199, 9.388, 16.037], [8.412, 3.774, 18.566], [8.011, 0.889, 16.171], [2.714, 10.48, 12.581], [3.734, 7.779, 13.737]]}, "structure_after_r2SCAN": {"cell_angstrom": [10.5, 10.5, 29.0], "elements": "O O O O O Si Si O Si Si Si O Si Si O O O Si O Si Si O O Si Si Si O O O O O Si O O O O O O O O Si O O O Si O O O O O O O O Si O O O Si Si O Si Si Si O Si O Si O O O O O Hf O O O Hf O Hf O O O O O O O Hf O O O Hf Hf O O O O Hf O O O O O O Hf Hf O Hf O Hf O O Hf O O Hf Hf O O Hf O Hf O Hf O Hf O Hf O O Hf O Hf O O Hf O O O O O O O Hf Hf Ga Ga Ga O O O O La O O Ga O O O Ga O La Ga O O", "tags": "10101100000011110010110100110001001100111010000101011100101101001011011021122222121211221221222121211111111222211122211221121112221212122121121111111111111111111111", "positions_angstrom": [[0.694, 8.652, 11.641], [6.463, 9.793, 5.387], [8.382, 7.188, 11.389], [7.145, 3.904, 5.768], [7.947, 4.579, 12.125], [10.24, 0.805, 9.263], [5.062, 9.721, 6.226], [4.737, 3.018, 6.311], [2.286, 0.317, 6.305], [1.471, 7.931, 7.574], [6.609, 5.971, 8.661], [3.157, 4.156, 8.041], [2.06, 4.97, 11.631], [7.886, 3.964, 15.0], [1.156, 8.167, 9.144], [6.747, 3.471, 13.83], [5.326, 6.929, 8.286], [5.747, 4.28, 6.503], [3.308, 4.974, 12.638], [3.699, 2.698, 7.501], [0.593, 9.277, 10.166], [6.197, 2.831, 11.059], [3.79, 0.089, 5.669], [7.308, 3.099, 12.262], [8.681, 3.822, 6.336], [6.807, 9.943, 8.655], [9.559, 9.912, 9.867], [5.8, 7.744, 11.958], [4.597, 8.189, 6.116], [6.177, 4.528, 8.054], [0.676, 4.201, 8.68], [5.564, 1.718, 9.958], [8.748, 3.639, 7.956], [8.982, 10.395, 5.448], [7.241, 5.287, 15.727], [6.742, 5.745, 10.214], [1.889, 9.407, 7.017], [8.011, 6.479, 7.94], [9.817, 2.248, 9.876], [6.877, 0.926, 9.362], [2.138, 4.417, 9.314], [4.516, 2.015, 8.72], [8.334, 1.893, 12.442], [9.978, 0.842, 7.664], [9.97, 1.032, 6.049], [5.452, 10.163, 7.765], [8.366, 7.775, 5.625], [2.129, 3.534, 10.728], [2.732, 6.909, 7.322], [4.933, 9.883, 13.25], [0.962, 0.732, 5.441], [1.38, 6.041, 15.133], [4.714, 0.739, 10.949], [5.125, 8.232, 13.329], [9.45, 2.54, 5.689], [2.49, 1.681, 7.179], [6.073, 7.805, 14.568], [7.912, 9.303, 5.966], [7.209, 8.347, 11.329], [6.78, 8.852, 9.857], [9.066, 6.73, 6.68], [8.17, 5.651, 10.966], [4.341, 6.862, 6.976], [4.889, 5.607, 6.072], [4.037, 0.531, 12.378], [9.337, 5.275, 5.998], [9.752, 3.724, 9.191], [7.737, 9.481, 12.285], [0.046, 7.358, 7.01], [2.301, 5.806, 10.185], [9.313, 4.976, 10.093], [7.828, 9.237, 7.6], [8.907, 9.345, 21.753], [0.947, 5.889, 19.554], [-0.213, 4.191, 18.056], [-0.48, 0.596, 21.474], [6.238, 7.595, 22.844], [5.087, 2.345, 23.283], [3.648, 2.343, 21.764], [2.279, 9.337, 23.226], [8.713, 9.434, 19.584], [-0.165, 5.846, 23.289], [6.029, 0.041, 16.837], [5.088, 5.849, 23.283], [3.711, 0.626, 17.768], [2.909, 4.146, 17.805], [6.239, 4.096, 22.849], [2.278, 5.84, 23.237], [5.747, 7.321, 17.919], [-0.48, 4.094, 21.477], [8.904, 2.346, 21.756], [4.33, 5.859, 17.807], [2.242, 0.594, 21.278], [4.767, 4.093, 21.468], [2.278, 2.336, 23.242], [4.079, 5.914, 15.792], [8.906, 5.846, 21.752], [3.294, 2.391, 19.675], [-0.165, 2.343, 23.293], [3.059, 7.661, 17.498], [8.771, 1.996, 19.675], [4.176, 1.718, 13.472], [0.352, 7.547, 17.538], [4.838, 0.537, 15.157], [1.893, 7.677, 19.197], [9.369, 4.247, 14.502], [-0.461, 0.377, 18.712], [4.769, 7.592, 21.458], [3.65, 5.842, 21.763], [2.245, 7.581, 21.278], [7.526, 2.349, 23.221], [7.512, 7.874, 18.806], [6.123, 9.37, 19.244], [3.504, 6.119, 19.623], [0.987, 7.591, 22.863], [0.985, 4.09, 22.869], [7.495, 4.095, 21.264], [3.484, 9.219, 19.56], [4.422, 2.687, 17.917], [7.495, 0.6, 21.264], [6.236, 0.596, 22.847], [8.531, 6.126, 19.211], [2.436, 0.525, 19.252], [7.526, 9.346, 23.214], [1.53, 3.892, 19.189], [0.914, 1.872, 18.948], [4.658, 9.203, 17.718], [2.242, 4.083, 21.285], [-0.164, 9.343, 23.29], [3.652, 9.342, 21.755], [8.953, 10.296, 14.924], [0.987, 0.591, 22.865], [8.184, 8.044, 16.893], [-0.477, 7.596, 21.469], [7.089, 0.584, 19.25], [5.087, 9.345, 23.277], [7.527, 5.849, 23.216], [0.98, 9.554, 19.428], [7.497, 7.593, 21.262], [6.024, 2.152, 18.998], [8.338, 0.669, 17.674], [4.765, 0.595, 21.462], [10.076, 8.814, 15.842], [2.738, 7.378, 15.406], [8.076, 0.335, 13.316], [-0.351, 6.012, 18.204], [-0.058, 5.67, 14.056], [4.495, 2.378, 15.966], [6.677, 0.829, 14.465], [0.694, 5.362, 12.405], [7.847, 2.781, 16.139], [4.398, 4.088, 14.256], [1.23, 0.269, 9.731], [9.31, 7.164, 14.64], [1.887, 8.928, 12.928], [1.236, 8.751, 14.663], [0.244, 10.275, 17.008], [5.591, 4.368, 17.911], [7.575, 7.064, 15.326], [3.951, 9.301, 15.776], [7.858, 3.788, 18.423], [7.716, 0.852, 15.993], [2.555, 10.483, 12.379], [3.518, 7.788, 13.478]]}, "run_times": ["melt and quench of 2 cells with the learned potential PET-MAD, 64 runs (164 atoms): 2,254 to 5,695 s each on 4 vCPUs (AMD EPYC, Intel Xeon).", "r²SCAN relaxation, 128 runs (164 atoms): 129 to 1,368 s each on 16 vCPUs (AMD EPYC, Intel Xeon).", "HSE06 single point, 4 runs (164 atoms): 398 to 776 s each on 16 vCPUs (AMD EPYC)."]}